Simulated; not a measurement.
{"formula": "La6SnS4", "space_group": "Cmcm", "property": "magnetic ground state among collinear orders", "method": {"name": "r²SCAN+rVV10", "program": "dft", "known_error": "On metals with no moment on V to Ni or in an f shell in our tests, it told rightly whether a magnet has a net moment or is an antiferromagnet in 4 of 7, gave moments to 7 of 18 that have no magnetic order, and made weak magnets' moments several times too large. Its competing phases and elements may have used any of our builds. Put on one zero, their energies agreed within 0.13 meV per atom in nine of ten, but about one magnetic run in fifty ended in another state."}, "notes": ["The moments are spins alone, and a site's is that within a sphere whose radius is about 0.4 of its atom's shortest bond.", "A label such as La2 counts that element's sites, in the structure's order.", "The values with spin–orbit coupling rest on a further run, with no atom moved and the spins started along c. All the others leave it out.", "The polarisation is averaged over about 0.1 eV.", "r²SCAN+rVV10 can give a metal moments that are too large, or that the real one lacks, and can choose the wrong order."], "caution": "Some of these results are doubtful; see the notes after them.", "structure": {"cell": {"a": 4.286, "b": 13.64, "c": 21.199}, "sites": [["La", "4a", 0, 0, 0], ["La", "4c", 0, 0.1658, 0.25], ["La", "8f", 0, 0.2691, 0.5836], ["La", "8f", 0, 0.4598, 0.1587], ["Sn", "4c", 0, 0.8408, 0.25], ["S", "8f", 0, 0.0965, 0.1225], ["S", "8f", 0, 0.363, 0.0391]], "relaxed_in": "r²SCAN+rVV10", "starting_structure": "a calculated one from the Alexandria database"}, "values": {"magnetic_order": "ferromagnetic", "kind_of_order_is_decided_in_this_method": false, "net_moment_μB_per_formula_unit": 1.05, "magnetisation_T": 0.04, "site_moments_μB": {"La2": 0.11, "La4": 0.07, "Sn": -0.03}, "spin_polarisation_at_fermi_level_percent": 5, "with_spin_orbit": {"net_spin_moment_μB_per_formula_unit": 0.99}, "without_it_on_the_same_k_points": {"net_spin_moment_μB_per_formula_unit": 1.0}, "list_of_orders": [{"order": "parallel spins", "energy_meV_per_magnetic_atom": 0}, {"order": "no moments", "energy_meV_per_magnetic_atom": 35}]}, "ground_state": {"method": "r²SCAN+rVV10", "program": "dft", "energy_above_hull_meV_per_atom": 33}, "notes_on_the_results": {"notes": ["By their coarse meshes of k-points, the list's energies can be several meV off.", "The magnetic order is undecided, since a rougher run with opposed spins, which are slight within the atomic spheres, ended near or below parallel spins and wasn't followed up. The values are for the lowest of the other states.", "No state is clearly lower than this one, of those found from eight collinear starts. The list's distances and energies, per magnetic atom, are from rougher runs with fewer k-points, on the structure relaxed from parallel spins. With the two compared states relaxed and with the full k-points, the best other state lies 33 meV per magnetic atom higher. Most of the moment lies outside the spheres of the atoms that count as magnetic, so these energies aren't couplings between those atoms' spins. One rougher run, whose opposed spins are slight within the atomic spheres, ended 1.3 meV per magnetic atom above parallel spins, and isn't counted among the other states. So parallel spins may lead by less or not at all. The atoms that count as magnetic here are half of the La."]}}